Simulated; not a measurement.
{"formula": "MnCo3Ga4", "space_group": "P4/mmm", "property": "magnetocrystalline anisotropy and orbital moments", "method": {"name": "r²SCAN with spin–orbit coupling, in the projected form, by second variation, summed by tetrahedra", "program": "dft", "known_error": "On 20 ferromagnetic metals in our tests, given their measured structures and orders, it had the measured easy direction for 16 and the anisotropy constant within a factor of two for 10, but another order can reverse its sign. r²SCAN has no unique form for spins that can tilt. On 60 random magnets with small cells, in the DFT code but with smearing, older PAW data and coarser k-meshes, the spin–orbit part in its multicollinear form, which we trust less, differed from the projected form's by a median of 21%, and had the other sign for 6. In the projected form, second variation came within 10% of self-consistent runs for 56 of the 58 of those that had both."}, "notes": ["The anisotropy is for 0 K, and includes the dipolar energy. We haven't tested the orbital moments against measurements.", "The remaining notes are on the crystal's structure and ground state.", "r²SCAN puts the magnetic metals Cr, Fe and Co too low in energy beside many of their compounds, so one that has been made can seem unstable, most of all where that element is among its competing phases.", "r²SCAN can give a metal moments that are too large, or that the real one lacks, and can choose the wrong order."], "structure": {"cell": {"a": 2.887, "c": 11.696}, "sites": [["Mn", "1a", 0, 0, 0], ["Co", "1b", 0, 0, 0.5], ["Co", "2g", 0, 0, 0.2593], ["Ga", "2h", 0.5, 0.5, 0.1417], ["Ga", "2h", 0.5, 0.5, 0.3801]], "relaxed_in": "r²SCAN", "starting_structure": "a calculated one from the Alexandria database"}, "values": {"anisotropy_constant_MJ_per_m3": -0.13, "anisotropy_energy_meV_per_magnetic_atom": -0.02, "easy_plane_at_right_angles_to": "c", "direction_is_clear_of_the_k_point_error": true, "field_that_turns_it_out_of_the_plane_T": 1.3, "spin_magnetisation_T": 0.26, "orbital_moments_μB": {"spins along c": {"Mn": 0.023, "Co1": 0.027, "Co2": 0.028}, "spins along a": {"Mn": 0.011, "Co1": 0.032, "Co2": 0.041}}}, "ground_state": {"method": "r²SCAN", "program": "dft", "energy_above_hull_meV_per_atom": 39, "magnetic_order": "ferrimagnetic"}, "notes_on_the_results": {"notes": ["In the calculated order, spins are opposed in all of the Co1–Co2 pairs at 2.82 Å and in none of the Co1–Co1 pairs at 2.89 Å. An element's sites are numbered as they come in the structure. The real crystal's pattern can be another.", "Spin–orbit coupling is added to the collinear state by second variation. In r²SCAN the spin moments within atomic spheres are Mn 3.22, Co1 0.72, Co2 −0.87, Ga1 −0.04 μB. The magnetic atoms are taken to be those of Mn, Co1 and Co2.", "The spins lie in the plane at right angles to c. Along c they cost 0.0205 meV per magnetic atom more, so K = −0.135 MJ/m³, to within about 0.011 from the k-points and how they are summed.", "In meV per magnetic atom, the energy along a less that along c is made of +0.0210 from spin–orbit coupling in second variation with smearing, −0.0022 from removing the smearing and −0.0393 from the dipolar fields between the atoms (without a sample's shape). Half the change in each element's spin–orbit energy is Mn +0.0262, Co −0.0168, Ga +0.0116. That splits what two elements cause together equally between them, and would add up to the first part if second order were exact.", "Orbital moments are means over a site's atoms, projected on orthogonalised (Löwdin) atomic orbitals, in second variation, and positive where parallel to the atom's spin.", "As a magnet it has no easy axis, and so no magnetic hardness.", "The dipolar part is summed over the spin density of the run without spin–orbit coupling. It leaves out each atom's field on itself, taking an atom to be all the points that lie nearest to it. With touching spheres as the atoms, it would be −0.0383 meV per magnetic atom, in place of −0.0393.", "In its projected form, r²SCAN sees the spin density only along the direction that is being tested, so a tilt of the spins away from that direction has no exchange field.", "The finest k-mesh has 3,200 points. The directions' energies are summed on it by tetrahedra, which have no smearing but converge more slowly with the k-mesh. The density, the spin and orbital moments and the elements' shares have a Gaussian smearing of 0.1 eV. The PAW data and the cutoff, of 561 eV, are the defaults of the DFT code."]}, "run_times": {"this_property": ["r²SCAN single point (8 atoms, 400 k-points, spin-polarised): 16 s on 4 vCPUs (Intel Xeon).", "NumPy and SciPy, dipolar sum over the spin density: 4 s on 4 vCPUs (Intel Xeon).", "r²SCAN single point with force-theorem magnetic anisotropy, continued from the converged state (8 atoms, 400 k-points, 3,200-point k-mesh for the non-self-consistent bands, spin-polarised): 2.2 min on 4 vCPUs (Intel Xeon).", "Together these used 10 vCPU-minutes."]}}